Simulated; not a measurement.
{"formula": "C6H6NO6P", "space_group": "P2_1", "property": "band gap", "method": {"name": "HSE06, without phonons or spin–orbit coupling, but for the values that name the coupling", "program": "dft", "known_error": ""}, "notes": ["Coordinates of k are in the reciprocal axes of the conventional cell."], "structure": {"cell": {"a": 5.302, "b": 6.157, "c": 12.225, "beta": 103.23}, "sites": [["C", "2a", -0.0024, -0.0005, 0.3417], ["C", "2a", 0.0925, 0.8004, 0.385], ["C", "2a", 0.1045, 0.0964, 0.2602], ["C", "2a", 0.2917, 0.7052, 0.3453], ["C", "2a", 0.3018, 1, 0.2195], ["C", "2a", 0.3957, 0.8001, 0.2625], ["H", "2a", 0.0142, 0.7209, 0.4487], ["H", "2a", 0.1558, 0.5814, 0.6294], ["H", "2a", 0.18, 0.2056, 0.948], ["H", "2a", 0.2501, 0.5843, 0.9937], ["H", "2a", 0.3864, 0.0829, 0.1584], ["H", "2a", 0.4492, 0.2202, 0.7658], ["P", "2a", 0.0813, 0.8719, 0.9016], ["O", "2a", 0.0145, 0.3028, 0.2256], ["O", "2a", 0.1325, 0.3752, 0.0363], ["O", "2a", 0.1991, 0.0963, 0.8888], ["O", "2a", 0.3051, 0.7161, 0.9563], ["O", "2a", 0.3057, 0.4151, 0.4658], ["O", "2a", 0.419, 0.921, 0.6403], ["N", "2a", 0.4003, 0.5002, 0.3937]], "relaxed_in": "r²SCAN+rVV10", "starting_structure": "a measured one from the Crystallography Open Database"}, "values": {"band_gap_eV": 3.75, "gap_type": "direct", "valence_top_at": "zone-boundary point k = (0.5, 0, 0)", "conduction_bottom_at": "zone-boundary point k = (0.5, 0, 0)", "least_direct_gap_eV": 3.75, "band_gap_with_spin_orbit_eV": 3.75}, "ground_state": {"method": "r²SCAN+rVV10", "program": "dft", "energy_above_hull_meV_per_atom": 345, "band_gap_eV": 2.9, "magnetic_order": "none"}, "notes_on_the_results": {"notes": ["The conduction bands are as low at the zone-boundary point k = (0.5, 0, −0.5), to within 0.01 eV.", "Spin–orbit coupling doesn't change the gap in r²SCAN on this structure, and so is taken not to change HSE06's."]}, "run_times": {"this_property": ["HSE06 single point with band energies (40 atoms, 30 k-points, bands at 9 k-points): 64 s on 16 vCPUs (Intel Xeon).", "r²SCAN single point (40 atoms, 24 k-points): 13 s on 4 vCPUs (AMD EPYC).", "r²SCAN single point (40 atoms, 96 k-points): 18 s on 16 vCPUs (AMD EPYC).", "r²SCAN single point with band energies, 2 runs (40 atoms, 24 k-points): 22 s (bands at 70 k-points) and 32 s (bands at 45 k-points) on 16 vCPUs.", "r²SCAN+SOC single point with band energies (40 atoms, 24 k-points, with a search for the band edges over many further k-points): 2.1 min on 16 vCPUs (AMD EPYC).", "Together these used 71 vCPU-minutes.", "Of these, the runs added for a study of the band edges with spin–orbit coupling (methods run: r²SCAN, r²SCAN+SOC) used 54 vCPU-minutes.", "A calculation may also rest on runs that weren't added for it."]}}